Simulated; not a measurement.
{"formula": "Ti3ZnC", "space_group": "Pm-3m", "property": "surface energy and work function", "of": {"face": "(1 1 0)", "termination": "half a plane of Ti, with TiZnC at 1.47 Å beneath it as cut"}, "method": {"name": "r²SCAN on a slab", "program": "dft", "known_error": "In our r²SCAN tests, work functions were 0.2 eV too low on average and up to 0.7 (37 faces of 16 crystals), and five elements' mean surface energies within 21% of measurement; compounds' are untested."}, "notes": ["The surface stress is rough: in our test on one face of a metal, it went from 0.8 to 1.9 N/m with the mesh and the thickness.", "The cut leaves half of one plane on each side, and a face that ends in a whole plane can have very different values.", "The cut breaks 32.9 Ti–Ti (2.93 Å), 24.7 Ti–Zn (2.93 Å) and 8.2 Ti–C (2.07 Å) bonds per nm², for the two new faces together.", "The slab is bare and stoichiometric. A learned potential (PET-OMat) chose its cut and starting positions, from which r²SCAN relaxed it. A reconstruction may have been missed, and no other thickness was tried."], "values": {"surface_energy_J_per_m2": 2.57, "work_function_eV": 2.73, "tensile_surface_stress_averaged_over_directions_N_per_m": 1.6, "outer_atoms_move_out_from_slab_middle_A": {"Ti": -0.42}}, "structure": {"cell": {"a": 4.149}, "sites": [["Ti", "3c", 0, 0.5, 0.5], ["Zn", "1a", 0, 0, 0], ["C", "1b", 0.5, 0.5, 0.5]], "relaxed_in": "r²SCAN", "starting_structure": "a calculated one from the Alexandria database", "slab": {"atoms": 25, "thickness_A": 14.7, "surface_cell": {"a": 4.15, "b": 5.87, "gamma": 90.0}}}, "ground_state": {"method": "r²SCAN", "program": "dft", "energy_above_hull_meV_per_atom": 7, "magnetic_order": "none"}, "notes_on_the_results": {"notes": ["Another cut of this face gives 2.79 J/m², as the mean of its two sides.", "The remaining notes are on the crystal's structure and ground state.", "The crystal lies 7 meV per atom above another structure of this formula, one built by analogy with a form of Ti₃NiC, in space group Cmcm."]}, "run_times": {"this_property": ["The learned potential PET-OMat, first guess at the structure, which DFT may not use (5 atoms): 7 s on 4 vCPUs (Intel Xeon).", "The learned potential PET-OMat, screening and relaxations of candidate slabs, 3 runs (at most 112 atoms): from 30 s (1 face) to 1.8 min (7 faces) on 16 vCPUs, summing to 2.9 min.", "r²SCAN relaxation in a fixed cell, 5 runs (cell with vacuum): from 19 s (20 atoms, 81 k-points, 5 steps) to 3.2 min (60 atoms, 28 k-points, 6 steps) on 16 vCPUs, summing to 5.2 min.", "r²SCAN single point, 6 runs: from 16 s (30 atoms, 100 k-points, cell with vacuum) to 76 s (25 atoms, 140 k-points, cell with vacuum) on 16 vCPUs, summing to 4.1 min.", "r²SCAN single point, 3 runs (5 atoms): from 38 s (3,136 k-points) to 88 s (3,220 k-points) on 4 vCPUs (Intel Xeon), summing to 2.7 min.", "Together these used 3.4 vCPU-hours.", "These runs were for 5 cuts of its faces together."]}}